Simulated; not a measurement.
{"formula": "Tl2MoCl2F4", "space_group": "C2/m", "property": "band gap", "method": {"name": "HSE06, without phonons or spin–orbit coupling", "program": "dft", "known_error": "In our one test on a magnet of a 4d or 5d metal HSE06's gap was about 2 eV wider than the measured one, and in 44 magnetic insulators of 3d metals it missed by 0.7 eV on average."}, "notes": ["Whether the gap is direct is judged in the zone of the magnetic cell, which is twice as large as the crystal's primitive cell and folds its bands.", "Spin–orbit coupling, which is left out, may narrow this gap.", "In our tests on 202 insulators with thallium, it took 0.15 eV off the gap in the median, and up to 1.0.", "An atomic sphere holds only a third to three quarters of a 4d or 5d ion's spin.", "The remaining notes are on the crystal's structure and ground state.", "The gap in r²SCAN+U may be too narrow, but a U on Mo or W can also open a gap in a crystal that is really a metal.", "r²SCAN+U can choose the wrong magnetic order, or give one to a crystal that really has none."], "caution": "The crystal's structure or ground state is in some doubt; see the notes after the results.", "values": {"band_gap_eV": 2.46, "gap_type": "indirect", "least_direct_gap_eV": 2.55, "band_gap_with_spin_orbit_eV": null, "sizes_of_the_largest_moments_within_atomic_spheres_μB": {"Mo": 1.05}}, "structure": {"cell": {"a": 11.736, "b": 6.208, "c": 5.209, "beta": 94.07}, "sites": [["Tl", "4i", 0.3552, 0, 0.3362], ["Mo", "2a", 0, 0, 0], ["Cl", "4i", 0.1869, 0, 0.8158], ["F", "8j", 0.0536, 0.2249, 0.2369]], "relaxed_in": "r²SCAN+U (U = 2.7 eV on Mo)", "starting_structure": "a calculated one, made by putting other elements into a structure from the Materials Project or the Crystallography Open Database and relaxing it with the learned potential PET-OMat"}, "ground_state": {"method": "r²SCAN+U", "program": "dft", "energy_above_hull_meV_per_atom": 0, "band_gap_eV": 2.11, "band_gap_with_spin_orbit_eV": 2.11, "magnetic_order": "antiferromagnetic", "kind_of_order_is_decided_in_this_method": false}, "notes_on_the_results": {"notes": ["HSE06 with spin–orbit coupling isn't set up here for magnets. The change that the coupling makes in r²SCAN+U would leave a gap of 2.46 eV, but what it does to this partly filled shell there needn't hold in HSE06.", "The remaining notes are on the crystal's structure and ground state.", "The magnetic order is undecided, since the lowest states are too close to rank with confidence.", "The gap depends on the order: in r²SCAN+U and on the same k-points, another state, with a net moment of 2.0 μB per formula unit, has a gap that is 0.09 eV narrower."]}, "run_times": {"this_property": ["HSE06 single point with band energies, 2 runs (18 atoms, 24 k-points, bands at 4 k-points, spin-polarised): 34 to 35 s each on 16 vCPUs (AMD EPYC).", "PBEsol+U single point, 2 runs (18 atoms, 8 k-points, spin-polarised): 7 to 11 s each on 4 vCPUs.", "PBEsol+U search for the lowest filling of the orbitals (18 atoms, 8 k-points, spin-polarised, light settings): 91 s on 4 vCPUs (Intel Xeon).", "Together these used 26 vCPU-minutes."]}}